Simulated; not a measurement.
{"film": "amorphous In–Ga–Zn oxide (In:Ga:Zn = 2:1:3)", "defect": "an added H₂ molecule", "series": "H₂ molecules in amorphous In–Ga–Zn oxide (In:Ga:Zn = 2:1:3), from site to site", "method": "Plane-wave PAW DFT in our DFT code, at the one k-point (¼, ¼, ¼) and at the film's own fixed lattice. r²SCAN found the structures, with the middle of a smooth cutoff at 330 eV in the searches and then at 540 eV. HSE06, DD-PBE0 and HISS are single points at those structures, at 510 eV. DD-PBE0 has 1/ε∞ = 0.26 of exact exchange, by the film's calculated ε∞, and HISS is a double range-separated hybrid. An even number of electrons was relaxed without spin, and then tested for a lower magnetic state in r²SCAN, but in the hybrids only at saddles with a narrow gap. \"HSE06, relaxed\" is no single point, but has each structure converged again in HSE06. At each charge DFT relaxed starting structures about the site, and for a full shell that stayed there a learned potential proposed more. The lowest form at the site was taken, which needn't be the lowest in the cell. Where hops were searched, it then settled, step by step, into any lower minimum that it reaches with its electrons kept, either over less than 0.2 eV or, if that minimum is no hop away, by a way no higher than its lowest hop. Values are for the settled form unless they say otherwise. Only intact H₂ was searched, and a split pair may lie lower. Its turning is treated as a harmonic vibration, which is crude in a wide void. A formation energy has the Fermi level at the conduction edge, counts O from ½O₂ and H from ½H₂ at rest, and has Kumagai and Oba's correction for a charge's images. A level (q/q′) is the Fermi level at which those charges tie. Levels are counted from the same method's conduction edge in the perfect cell, with its atoms at rest, so a negative one is in the gap and a positive one in the band. That edge is at Γ, from a 2×2×2 mesh. Electrons that spread over more than a quarter of the atoms are the band's, and give no value. Atoms' shares and charges, lengths and harmonic wavenumbers are r²SCAN's. A free energy adds the ideal gas and three modes for each atom that comes or goes, and no other change in the film's vibrations or edges. To see whether the glass itself had relaxed, each full shell's form was undone, with any missing O put back in the best of up to 25 holes. A form one hop away wasn't, and may include such a gain. It's the end of one of the lowest few hops, and others may end lower. In, Ga and Zn count as bonded to O within 2.65, 2.35 and 2.5 Å, and to H within 2.45, 2.2 and 2.25. A bond to O is broken or made if it passes that by 0.15 Å on both sides. Coordinates are in Å from the O, the vacant site, the H or the middle of two H.", "film's_making": "The film is modelled by 7 cubic, periodic and stoichiometric cells of 162 atoms, with no surface and no hydrogen of their own. A learned potential cooled each from a melt, at 10 K/ps from 1,900 to 700 K, at no pressure. 3 more of this film's cells were dropped for beginning to crystallise. r²SCAN relaxed the cells to zero pressure, though a cube keeps a shear stress of about 1 GPa, and aged them: it put a vacancy (neutral, and +2) or a proton at each O, or a hydride beside each metal atom, relaxed, undid that and relaxed again, and kept any form that was over 0.04 eV lower with no O–O or metal–metal bond. A wider search can still find lower ones. A sputtered or ALD film isn't made so, and its structure may differ.", "known_errors": "At 34 sites r²SCAN's search was repeated with twice the effort and another seed. Of their 60 forms, 49 kept their energy within 0.05 eV. Seven came out lower, by up to 0.4 eV (about 30% of r²SCAN's gap), and four higher, by up to 0.75. Forms in five compositions were relaxed again in cells eight times as large, in r²SCAN at the lower cutoff and with no new search. Some bare vacancies then gave their electrons to the band, and fell by 0.4 to 1.5 eV (30% of r²SCAN's gap or more), so the small cell can hold forms that a film wouldn't. They were all three neutral ones whose filled level lay within 0.3 eV of the conduction edge, three of 13 from there to 0.7, and seven of nine at +1 within 0.6, but none of 13 deeper forms. With electrons kept at the defect, 39 levels moved by 0.05 eV (root mean square; 4% of that gap), and 81 formation energies by 0.06, but 20 others, in which more than five atoms move over 0.5 Å, by 0.18 (15%). At the same structures, 16 r²SCAN levels differed in VASP by 0.04 eV, and 40 formation energies by 0.07 (root mean squares; 3 and 5% of the gap). From each method's conduction edge, 29 levels lay on average 0.57 eV higher in r²SCAN than in the RPA with G₀W₀'s edge, and 0.40 higher in HSE06 (19 and 14% of G₀W₀'s gap). DD-PBE0's and HISS's differed from the RPA's by 2 and 5% of it (root mean squares), though their gaps are 17% wider.", "lab_check": "We found no measured energy of H₂ in such a film, so that is unchecked. In crystalline ZnO, r²SCAN's harmonic H–H stretch was 1.4% under the one that measured lines imply.", "cell": {"atoms": "In24 Ga12 Zn36 O90", "side_Å": 12.56, "film's_density_g/cm³": 6.06}, "site": "cell 1, site 151, an O that was chosen beside its cell's widest void", "cell's_gap_eV": {"r²SCAN": 0.93, "HSE06": 2.02, "DD-PBE0": 2.81, "HISS": 2.91, "HSE06, relaxed": 2.08}, "charges": [{"charge": "0", "starting_structures": "33", "hydrogen_is": "one H on metal and a hydroxyl", "hydrogen": [{"nearest_O_Å": 0.985, "next_O_Å": 2.54, "between_those_O_Å": 2.92, "nearest_O's_metals": "Zn at 2.06 Å (4 O), In at 2.17 Å (5 O), In at 2.50 Å (6 O)", "other_H_Å": 1.621, "Bader_charge_e": 0.55}, {"nearest_O_Å": 2.597, "its_metals": "Zn at 1.70 Å (3 O), Zn at 1.80 Å (4 O)", "other_H_Å": 1.621, "Bader_charge_e": -0.46}], "from_the_chosen_site_Å": 3.12, "film's_change": {"furthest_move": "Zn by 0.39 Å"}, "atoms_within_3.5_Å_xyz": "H -0.34 0.61 0.41; H 0.34 -0.61 -0.41; Zn -0.95 -0.27 -1.46; O -0.66 1.30 1.03; Zn 0.80 -2.16 0.39; Zn 0.54 0.42 2.45; O -2.45 -0.69 -0.14; O -0.39 1.60 -1.97; O 0.09 -1.46 2.19; O 2.35 0.84 1.82; In -2.65 0.65 1.62; Zn 1.58 1.82 -2.07; Zn 3.23 -0.14 0.28; O 2.65 -1.81 -0.57; In -1.17 3.04 -0.69; O -0.66 -1.36 -3.07; O 2.93 1.64 -0.73; O -0.47 -3.43 -0.40", "H's_wavenumbers_cm⁻¹": [3308, 1436, 1059, 890, 814, 724], "formation_energy_eV": {"r²SCAN": -0.08, "HSE06": -0.05, "DD-PBE0": -0.06, "HISS": -0.1, "HSE06, relaxed": -0.05}, "a_lower_form_one_hop_away": {"hop": "the proton moves to another O", "barrier_in_r²SCAN_eV": 0.53, "formation_energy_eV": {"r²SCAN": -0.19, "HSE06": -0.19, "DD-PBE0": -0.2, "HISS": -0.23, "HSE06, relaxed": -0.2}}, "to_add_for_a_free_energy_eV": {"for its H, against 0.05 bar of H₂": {"100 °C": 0.74, "250 °C": 0.99, "400 °C": 1.24}}}], "notes": ["At charge 0, it settled outside the places or the bonding that were searched, and the values are for where it went."], "note_on_the_runs": "A run of rough relaxations has up to four, with the time of all and the steps of the longest.", "run_times": ["rough r²SCAN relaxations of a search, in our DFT code, 10 runs (162 to 164 atoms): 40 to 302 s each on 8 vCPUs (AMD EPYC).", "relaxations with a learned potential, and not DFT (164 atoms): 6 s on one shared H100.", "rough r²SCAN relaxations of a search, in our DFT code, 3 runs (162 atoms): 76 to 114 s each on 4 vCPUs (AMD EPYC, Intel Xeon).", "r²SCAN relaxation and single point, in our DFT code (164 atoms): 188 s on 8 vCPUs (AMD EPYC).", "single points in HSE06, DD-PBE0, HISS, with the search for lower states, in our DFT code (164 atoms): 49 s on one H100.", "HSE06 relaxation and single point, in our DFT code (164 atoms): 30 s on one H100.", "r²SCAN force constants by finite differences, in our DFT code (164 atoms): 426 s on 8 vCPUs (AMD EPYC).", "the molecule H₂ in each method, in our DFT code (2 atoms): 46 s on one H200.", "rough r²SCAN relaxations of a search, in our DFT code (162 atoms): 9 s on one H200.", "r²SCAN relaxation and single point, in our DFT code (162 atoms): 15 s on one H200.", "single points in HSE06, DD-PBE0, HISS, with the search for lower states, in our DFT code (162 atoms): 49 s on one H200.", "HSE06 relaxation and single point, in our DFT code (162 atoms): 23 s on one H200.", "single points in r²SCAN, HSE06, DD-PBE0, HISS, with the search for lower states, in our DFT code (162 atoms): 124 s on one H200.", "single points in HSE06, with the search for lower states, in our DFT code (162 atoms): 36 s on one H200."]}